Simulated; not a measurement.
{"formula": "LiBi3S5", "space_group": "C2/m", "property": "refractive index and optical absorption", "method": {"name": "r²SCAN by independent particles, moved to HSE06's gap, without excitons, local fields, phonons or spin–orbit coupling", "program": "dft", "known_error": "In our test on PbTe, whose gap spin–orbit coupling nearly closes, this method falsely made it a solar cell of 28% efficiency."}, "notes": ["If p, d or f levels of Bi form a band edge, spin–orbit coupling mixes them, which can shrink the spread between polarisations.", "The onsets share the error of HSE06's gap. In our tests on 56 compounds of Tl, Pb or Bi, HSE06 without spin–orbit coupling missed the measured gap by 0.5 eV on average, and was usually too wide.", "Coordinates of k are in the reciprocal axes of the conventional cell.", "The remaining notes are on the crystal's structure and ground state.", "Without spin–orbit coupling, the gap in r²SCAN of a compound of Pb, Bi or Po can be far wider than the real one, as it is in PbTe and Bi₂Te₃.", "With spin–orbit coupling a gap in r²SCAN is usually too narrow, so it needn't be nearer the real one than the gap without."], "caution": "Some of these results are doubtful; see the notes after them.", "values": {"refractive_index_at_long_wavelengths": 3.34, "electronic_permittivity": 11.2, "refractive_index_at_589_nm": 4.13, "refractive_index_at_589_nm_by_polarisation": {"at 37° from c": 3.88, "at 42° from a": 4.08, "along b": 4.42}, "birefringence_at_long_wavelengths": 0.245, "birefringence_at_589_nm": 0.535, "abbe_number": null, "onset_of_direct_absorption_at_1_per_μm_eV": 1.92, "onset_above_band_gap_eV": 0.15, "onset_of_direct_absorption_at_10_per_μm_eV": 2.42, "direct_absorption_at_589_nm_per_μm": 2.7, "efficiency_of_an_ideal_solar_cell_0.5_μm_thick_by_direct_absorption_percent": 23.6}, "structure": {"cell": {"a": 13.141, "b": 4.006, "c": 16.744, "beta": 94.5}, "sites": [["Li", "2a", 0, 0, 0], ["Li", "2d", 0, 0.5, 0.5], ["Bi", "4i", 0.0223, 0, 0.2814], ["Bi", "4i", 0.2395, 0, 0.6061], ["Bi", "4i", 0.2816, 0, 0.1054], ["S", "4i", 0.0725, 0, 0.8645], ["S", "4i", 0.1313, 0, 0.4477], ["S", "4i", 0.3447, 0, 0.7547], ["S", "4i", 0.3535, 0, 0.9666], ["S", "4i", 0.3995, 0, 0.3553]], "relaxed_in": "r²SCAN", "starting_structure": "a calculated one from the Open Quantum Materials Database"}, "ground_state": {"method": "r²SCAN", "program": "dft", "energy_above_hull_meV_per_atom": 0, "magnetic_order": "none"}, "notes_on_the_results": {"notes": ["Spin–orbit coupling takes much of HSE06's gap, so this spectrum, which lacks it, may be far from the real one.", "Every transition is moved up by 0.25 eV, which makes the least direct gap 1.78 eV, as in HSE06. That is also its band gap, to within 0.02 eV.", "The transition across r²SCAN's least direct gap, at a point near k = (0.86, 0, −0.18), is allowed: its Kane energy 2|p|²/m is 1.03 eV, as a mean over polarisations.", "Some polarisation reaches 1 per μm at 1.79 eV, and at 2.14 eV all of them do, a spread of 0.35 eV. The first polarisation lies at 40° from a and the last at 31° from c, 77° apart.", "Up to 9 eV, the mean ε₂, smoothed by 0.1 eV, has a peak of 23 at 3.4 eV.", "Light of 589 nm lies above the direct gap, so the index there is the real part of a complex one, which we haven't tested and which can change fast with the wavelength. The mean index rises by 0.8924 from 656 to 486 nm, for an Abbe number of 3.5, which doesn't count, since the crystal absorbs at or near those wavelengths.", "Sunlight (AM1.5G) offers 20.4 mA/cm² above the band gap of 1.77 eV, of which a film 500 nm thick on a mirror, with no reflection at its front, absorbs 17.5. With only the radiative loss of a perfect absorber with that gap, a film's efficiency would be 23.6%.", "Spin–orbit coupling, which is left out, narrows the least direct gap by 0.75 eV, and may move the onsets by as much. The absorption at 589 nm could then be much stronger. A solar cell's efficiency could be far from this one."]}, "run_times": {"this_property": ["HSE06 single point with band energies (18 atoms, 24 k-points, bands at 7 k-points): 36 s on 16 vCPUs (Intel Xeon).", "r²SCAN single point with independent-particle optics (18 atoms, 48 k-points, 24-point k-mesh for the optics, 159 bands, k·p interpolation between the k-points): 2.2 min on 4 vCPUs (Intel Xeon).", "r²SCAN single point with independent-particle optics (18 atoms, 48 k-points, 1 k-point for the optics, 32 empty bands): 53 s on 4 vCPUs (Intel Xeon).", "Together these used 22 vCPU-minutes."]}}